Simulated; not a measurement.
{"formula": "TiH2", "space_group": "Fm-3m", "property": "relaxed structure and ground state", "method": {"name": "r²SCAN", "program": "dft", "in_general": "The crystal is relaxed with density functional theory in a plane-wave PAW code, using r²SCAN, a meta-GGA functional, with spin. DFT starts from a learned potential's guess (PET-MAD or PET-OMat) where that lies near the starting structure, and from the starting structure too where the guess goes far. A few collinear magnetic orders are tried wherever a moment survives, and the relaxation keeps the starting symmetry unless such an order lowers it. All this is at 0 K, for perfectly ordered crystals, without zero-point energy, spin–orbit coupling, a Hubbard U or long-range dispersion forces."}, "caution": "Some of these results are doubtful; see the notes after them.", "structure": {"cell": {"a": 4.405}, "sites": [["Ti", "4a", 0, 0, 0], ["H", "8c", 0.25, 0.25, 0.25]], "relaxed_in": "r²SCAN", "starting_structure": "a calculated one from the Materials Project", "before_relaxation": {"space_group": "Fm-3m", "cell": {"a": 4.409}, "sites": [["Ti", "4a", 0, 0, 0], ["H", "8c", 0.25, 0.25, 0.25]]}}, "values": {"volume_Å3_per_atom": 7.13, "density_g_per_cm3": 3.88, "formation_energy_eV_per_atom": -0.541, "cohesive_energy_eV_per_atom": 3.66, "band_gap_eV": 0.0, "magnetic_order": "ferromagnetic", "net_spin_moment_μB_per_formula_unit": 0.22, "largest_atomic_spin_moment_μB": 0.14}, "measured": ["Measured at an unlisted temperature, in space group I4/mmm: a = 3.193 Å and c = 4.267 Å (Yakel, Acta Crystallographica 11, 46, 1958; COD 2310984). That crystal had deuterium in place of hydrogen. The relaxed volume is 1.8% smaller. The relaxed crystal is more symmetric than the measured one: its cell's shape differs by strains of up to 3.8%."], "notes_on_the_results": {"notes": ["Relaxed TiH₂: space group Fm-3m, 3 atoms in the primitive cell, 7.13 Å³ per atom, 3.88 g/cm³", "Neighbours: Ti has 8 H at 1.91 Å and 12 Ti at 3.12 Å [TiH₈ cube]. H has 4 Ti at 1.91 Å.", "Formation energy: −0.541 eV per atom, from ω-Ti (space group P6/mmm, lower in r²SCAN than its usual form) and H₂ molecules.", "Cohesive energy: 3.66 eV per atom, from free atoms. The elements' own are Ti 4.68, H 2.34. The calculated values leave out spin–orbit coupling.", "Magnetism: undecided, since the lowest states are too close to rank with confidence. The results here are for one of them, which is ferromagnetic, with a net moment of 0.22 μB per formula unit (μ₀M = 0.122 T). The moments within atomic spheres, whose radii are about 0.4 of each atom's shortest bond and so grow with it, are Ti 0.14 μB. DFT often gives a metal weak moments that the real one lacks, so these may not be real.", "This is the lowest state found from four collinear starts. On the structure relaxed from parallel spins, rougher runs with fewer k-points give the states these energies in meV per Ti: parallel, 0; no moments, +5.0. With each relaxed and with the full k-points, the best other state lies 2.1 meV per Ti higher.", "Band gap (r²SCAN): none, so it is a metal. The density of states at the Fermi level, averaged over about 0.1 eV, is 0.50 per eV per atom. Its spin polarisation is 11%, in favour of the majority spin."]}, "run_times": {"this_calculation": ["The learned potential PET-MAD, first guess at the structure, which DFT may not use (3 atoms): 11 s on 4 vCPUs (AMD EPYC).", "r²SCAN single point, 7 runs: from 2 s (3 atoms, 432 k-points, spin-polarised) to 3 s (6 atoms, 864 k-points, spin-polarised, light settings) on 4 vCPUs (AMD EPYC), summing to 18 s.", "r²SCAN relaxation, 3 runs (3 atoms): from 4 s (12×12×12 k-mesh, spin-polarised, 5 steps) to 7 s (21×21×21 k-mesh, spin-polarised, 4 steps) on 4 vCPUs (AMD EPYC), summing to 15 s.", "r²SCAN single point with band energies (3 atoms, 21×21×21 k-mesh, bands at 298 k-points, spin-polarised): 6 s on 4 vCPUs (AMD EPYC).", "Together these used 3.3 vCPU-minutes."]}}